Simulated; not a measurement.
{"formula": "LiSr3SbO6", "space_group": "R-3c", "property": "elastic stiffness", "method": {"name": "r²SCAN, from the stresses under strains of about 1% with the atoms relaxed, at 0 K", "program": "dft", "known_error": "In our tests of r²SCAN on semiconductors and insulators without moments, the bulk modulus was typically 6% from the measured one (167 crystals), and the shear modulus 4%, mostly too high (57)."}, "notes": ["The constants are the independent ones, in Voigt's notation, with x along a and y in the plane of a and b.", "The first three moduli are a polycrystal's, as Hill's means of Reuss's and Voigt's bounds, and they give the sound speeds and the Debye temperature. The hydrostatic bulk modulus is a single crystal's, in the limit of zero pressure. The minimum conductivity is Cahill's estimate of what vibrations alone would carry in the same solid fully disordered, at high temperature, and isn't the crystal's.", "An elastically stable crystal can still have unstable vibrations.", "The values leave out spin–orbit coupling.", "The remaining notes are on the crystal's structure and ground state.", "The gap in r²SCAN is typically 20 to 30% too narrow, by our tests."], "values": {"bulk_modulus_GPa": 99.1, "shear_modulus_GPa": 53.5, "young_modulus_GPa": 136, "poisson_ratio": 0.27, "elastically_stable": true, "elastic_constants_GPa": {"C11": 184, "C12": 76.6, "C13": 46.1, "C33": 187, "C44": 45.1, "C14": -5.4}, "density_g_per_cm3": 5.23, "hydrostatic_bulk_modulus_GPa": 98.9, "bulk_modulus_bounds_GPa": [98.9, 99.3], "shear_modulus_bounds_GPa": [52.3, 54.7], "universal_anisotropy_index": 0.23, "bulk_over_shear_modulus": 1.85, "young_moduli_along_x_y_z_GPa": [147, 147, 171], "linear_compressibilities_along_x_y_z_per_TPa": [3.16, 3.16, 3.78], "longitudinal_sound_speed_km_per_s": 5.71, "transverse_sound_speed_km_per_s": 3.2, "mean_sound_speed_km_per_s": 3.56, "debye_temperature_K": 439, "minimum_lattice_thermal_conductivity_W_per_m_K": 1.2}, "structure": {"cell": {"a": 9.785, "c": 11.204}, "sites": [["Li", "6a", 0, 0, 0.25], ["Sr", "18e", 0.3517, 0, 0.25], ["Sb", "6b", 0, 0, 0], ["O", "36f", 0.0236, 0.1757, 0.3953]], "relaxed_in": "r²SCAN", "starting_structure": "a calculated one from the Materials Project"}, "ground_state": {"method": "r²SCAN", "program": "dft", "energy_above_hull_meV_per_atom": 0, "magnetic_order": "none"}, "run_times": {"this_property": ["r²SCAN relaxation in a fixed cell for the elastic constants, 5 runs (22 atoms, 54 k-points): from 7 s (1 step) to 25 s (6 steps) on 16 vCPUs (AMD EPYC), summing to 81 s."]}}